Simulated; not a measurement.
{"formula": "ZnNi(CN)4", "space_group": "P4_2/mcm", "property": "Seebeck coefficient against doping and temperature", "of": {"carriers": "electrons"}, "method": {"name": "Boltzmann equation at a constant relaxation time, on r²SCAN's bands with spin–orbit coupling", "program": "The DFT code and BoltzTraP2 26.3.1", "known_error": "In our only tests with gaps over 1 eV in r²SCAN, on three oxides and TiCoSb, whose gaps reach 2.2 eV, it fell short of all 14 measured coefficients, typically by a third. Our checks add no k-points between the lines that a note describes, so a value can occasionally be off by several times what they show, above all where many bands cross near an edge, as in a supercell."}, "notes": ["Each mass is that of one parabolic band with as many electrons and the same conductivity or Seebeck coefficient.", "The values without an axis are for grains of all orientations side by side.", "While one sign of carrier conducts, the coefficient depends on how the relaxation time changes with energy, and not on its length. The second set of values has scattering in proportion to the density of states, which in doped crystals missed measurements by more, nearly always falling short, and sometimes had the wrong sign.", "The highest power factor is sought among the dopings of 10¹⁷ to 10²¹ per cm³ that give the coefficient the carriers' own sign, and leave the Fermi level within 0.5 eV of the gap.", "Doping only moves the Fermi level in the static crystal's bands, which is crude at 10²¹ per cm³. Phonon drag and polarons are left out, and whether the crystal can be so doped or so heated isn't calculated.", "The remaining notes are on the crystal's structure and ground state.", "The gap in r²SCAN is typically 20 to 30% too narrow, by our tests."], "structure": {"cell": {"a": 5.231, "c": 12.982}, "sites": [["Zn", "2b", 0, 0, 0.25], ["Ni", "2c", 0.5, 0.5, 0], ["C", "8o", 0.3242, 0.3242, 0.0989], ["N", "8o", 0.2108, 0.2108, 0.1603]], "relaxed_in": "r²SCAN", "starting_structure": "a calculated one from the Open Quantum Materials Database"}, "values": {"net_doping_per_cm3": [1e+18, 1e+19, 1e+20, 1e+21], "seebeck_coefficient_microvolt_per_K": {"300 K": [-662, -464, -269, -100], "600 K": [-742, -544, -347, -156], "900 K": [-776, -577, -379, -181]}, "seebeck_coefficient_with_scattering_by_density_of_states_microvolt_per_K": {"300 K": [-605, -408, -216, -54], "600 K": [-694, -496, -299, -114], "900 K": [-741, -542, -345, -152]}, "seebeck_coefficient_by_axis_microvolt_per_K": {"a": {"300 K": [-671, -473, -278, -101], "600 K": [-744, -546, -348, -154], "900 K": [-774, -576, -377, -178]}, "c": {"300 K": [-596, -398, -202, -80], "600 K": [-724, -526, -332, -173], "900 K": [-791, -593, -396, -212]}}, "conductivity_over_relaxation_time_1e18_per_ohm_m_s": {"300 K": [0.0095, 0.095, 0.92, 7.3], "600 K": [0.0067, 0.067, 0.66, 5.6], "900 K": [0.005, 0.05, 0.49, 4.4]}, "conductivity_over_relaxation_time_by_axis_1e18_per_ohm_m_s": {"a": {"300 K": [0.013, 0.12, 1.2, 10], "600 K": [0.0092, 0.092, 0.9, 7.8], "900 K": [0.0068, 0.068, 0.67, 6.0]}, "c": {"300 K": [0.0035, 0.035, 0.31, 1.2], "600 K": [0.0017, 0.017, 0.16, 1.2], "900 K": [0.0013, 0.013, 0.12, 1.1]}}, "fermi_level_above_the_conduction_band_bottom_eV": {"300 K": [-0.14, -0.08, -0.02, 0.07], "600 K": [-0.34, -0.22, -0.1, 0.04], "900 K": [-0.56, -0.38, -0.2, -0.01]}, "conductivity_mass_in_electron_masses": {"300 K": [3.0, 3.0, 3.1, 3.8], "600 K": [4.2, 4.2, 4.3, 5.0], "900 K": [5.7, 5.7, 5.8, 6.5]}, "seebeck_mass_in_electron_masses": {"300 K": [3.7, 3.7, 3.7, 3.6], "600 K": [3.4, 3.4, 3.4, 3.2], "900 K": [3.0, 3.0, 2.9, 2.7]}, "highest_power_factor_over_relaxation_time_1e10_W_per_m_K2_s": {"300 K": 8.8, "600 K": 14, "900 K": 14}, "doping_at_that_power_factor_per_cm3": {"300 K": 4e+20, "600 K": 7e+20, "900 K": 9e+20}, "seebeck_coefficient_at_that_power_factor_microvolt_per_K": {"300 K": -161, "600 K": -183, "900 K": -194}, "gap_of_these_bands_eV": 3.41}, "ground_state": {"method": "r²SCAN", "program": "dft", "energy_above_hull_meV_per_atom": 239, "magnetic_order": "none"}, "notes_on_the_results": {"notes": ["The bands have a gap of 3.41 eV, against a gap of 3.43 eV without spin–orbit coupling.", "The sums count the calculated bands' states within 1.2 eV of the band edges, with BoltzTraP2's limit on the Fermi function's argument (fd._FD_XMAX) set to 60. For the second set, our script finds the mean squared velocity at each energy in bins of 0.005 meV, on up to eight randomly shifted k-meshes.", "BoltzTraP2 interpolated the bands from 171 k-points that symmetry leaves distinct, and misses further points near the edges by about 1 meV. The crystal's lattice planes lie up to 13.0 Å apart, so each k-point near a band edge was put on a line of 16 across the zone, at right angles to those planes. As a check, the sums were repeated with lines of half as many, and with a Fourier series that is smoother from one line to the next, each time with other random shifts. That changes the given tables of Seebeck coefficients and conductivities by 5% or less, with a coefficient's size taken as at least 86 μV/K and at most 500."]}, "run_times": {"this_property": ["r²SCAN+SOC single point with band energies, 2 runs (20 atoms, 32 k-points): 13 s (bands at 18 k-points) and 27 s (bands at 57 k-points) on 16 vCPUs (AMD EPYC).", "r²SCAN+SOC single point with band energies (20 atoms, 32 k-points, bands at 142 k-points): 64 s on 16 vCPUs (Intel Xeon).", "BoltzTraP2, band interpolation and Boltzmann transport, 3 runs (20 atoms, 11 bands): from 12 s (95 irreducible k-points) to 15 s (171 irreducible k-points) on 4 vCPUs (Intel Xeon), summing to 40 s.", "Together these used 30 vCPU-minutes."]}}